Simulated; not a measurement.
{"formula": "LaZnFe2O6", "space_group": "Pm", "property": "band gap", "method": {"name": "HSE06, without phonons or spin–orbit coupling", "program": "dft", "known_error": "In our tests on 44 magnetic insulators of 3d metals, HSE06 missed the measured gap, mostly an edge of absorption, by 0.7 eV on average, and was usually too wide."}, "notes": ["Whether the gap is direct is judged in the zone of the magnetic cell, which is twice as large as the crystal's primitive cell and folds its bands.", "HSE06 can hold up moments and open a false gap in a compound that is really a metal, as many with one d electron or a mixed valence are.", "The remaining notes are on the crystal's structure and ground state.", "r²SCAN+U can choose the wrong magnetic order, or give one to a crystal that really has none."], "caution": "The crystal's structure or ground state is in some doubt; see the notes after the results.", "values": {"band_gap_eV": 0.91, "gap_type": "indirect", "least_direct_gap_eV": 1.23, "sizes_of_the_largest_moments_within_atomic_spheres_μB": {"Fe": 3.86}}, "structure": {"cell": {"a": 5.275, "b": 7.667, "c": 5.566, "beta": 93.4}, "sites": [["La", "1a", 0, 0, 0], ["La", "1b", 0.4925, 0.5, 0.4787], ["Zn", "1a", 0.4994, 0, 0.406], ["Zn", "1b", 0.9833, 0.5, 0.9103], ["Fe", "2c", 0.4912, 0.2558, 0.9989], ["Fe", "2c", 0.9888, 0.2455, 0.5013], ["O", "1a", 0.561, 0, 0.03], ["O", "1a", 0.8569, 0, 0.518], ["O", "1b", 0.0531, 0.5, 0.5311], ["O", "1b", 0.3457, 0.5, 0.0271], ["O", "2c", 0.24, 0.207, 0.7706], ["O", "2c", 0.2679, 0.1949, 0.2913], ["O", "2c", 0.7433, 0.3077, 0.7717], ["O", "2c", 0.7512, 0.2998, 0.2339]], "relaxed_in": "r²SCAN+U (U = 2.5 eV on Fe)", "starting_structure": "a calculated one from the Alexandria database"}, "ground_state": {"method": "r²SCAN+U", "program": "dft", "energy_above_hull_meV_per_atom": 122, "band_gap_eV": 0.24, "magnetic_order": "antiferromagnetic"}, "notes_on_the_results": {"notes": ["The remaining notes are on the crystal's structure and ground state.", "The crystal's relaxation began in space group Pmn2_1 with 20 atoms in the primitive cell, and didn't keep that symmetry.", "Against the structure on which the magnetic orders were first compared, the lowest one's relaxation strains the crystal by up to 3.1% and shifts atoms by up to 0.52 Å."]}, "run_times": {"this_property": ["HSE06 single point with band energies, 3 runs (40 atoms, 3×3×3 k-mesh, spin-polarised): from 2.3 min (bands at 7 k-points) to 5.3 min (bands at 8 k-points) on 32 vCPUs (Intel Xeon), summing to 11 min.", "PBEsol+U single point, 6 runs (40 atoms, 8 k-points, spin-polarised): 20 to 26 s each on 4 vCPUs (Intel Xeon), summing to 2.5 min.", "PBEsol+U search for the lowest filling of the orbitals (40 atoms, 8 k-points, spin-polarised, light settings): 66 s on 4 vCPUs (Intel Xeon).", "Together these used 6.3 vCPU-hours."]}}